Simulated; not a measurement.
{"material": "amorphous Ti₀.₉Ba₀.₁O₁.₉ on GaN", "family": "amorphous insulators on GaN and silicon carbide", "design": {"channel": "GaN", "host": "Ti", "guest": "Ba", "share": 0.1, "nitrogen": 0}, "what": "one periodic stack of amorphous Ti₀.₉Ba₀.₁O₁.₉ and GaN(0001), with two interfaces", "formula": "Ba4Ga120Ti34H18N120O81", "method": "Quenched from the melt with the learned potential PET-MAD, and partly relaxed in r²SCAN with the channel's inner planes held. The barriers use this stack's line-up, HSE06 edges for the channel, and dielectric-dependent PBE0 edges for the vibrating glass. The channel is two mirrored halves, whose backs are capped with hydrogen and face each other across a gap.", "check_against_measurements": {"summary": "Barriers for holes were compared with 18 photoemission values from three groups, mostly of simple oxides on GaN. A change of insulator within one group's values was 0.63 eV off, against 1.03 eV for predicting no change, but among the metal oxides alone it was hardly better than predicting no change. Barriers for electrons failed the same check (1.6 eV off, no better than no change), and oxynitrides, the interface's own dipole and the other properties are unchecked.", "properties": {"barrier for holes": {"bar": "missed, with an error in a change of 0.63 eV, where 0.5 was allowed and predicting no change gives 1.03", "least_change_taken_as_resolved": "0.65 eV"}}, "failed": {"barrier for electrons": "an error in a change of 1.63 eV, against a bar of 0.50 and 1.60 for predicting no change"}}, "known_limit": "Against 12 measured cases on GaN and SiC, ten of this method's conduction edges were within about 0.8 eV, as often high as low. MgO's was about 3 eV too low, and that of an oxide of Al and Ti 1.5 eV too high. So a change in the barrier for electrons between insulators was no better than predicting none.", "caveats": ["By our own rule, a cell is partly crystallised if its cations' strongest Bragg peak is over half a perfect crystal's. Glassy ones have 0.15 to 0.4 of it, and some lie between.", "The hybrid's gaps of these glasses can miss those of real films by about 2 eV either way. Silica's is 9.9 eV against a measured 8.9 (Afanas'ev and Stesmans, 2000), and MgO's barriers on GaN are 2.3 eV for holes and 0.1 for electrons, against a measured 1.2 and 2.8 (Supardan and colleagues, 2019)."], "against_photoemission": "This very pair wasn't compared. In the check's TiO₂ on GaN, the insulator's conduction edge over the channel's valence edge is 0.53 eV above one group's measured value, and the barrier for holes is 0.34 eV above one group's measured value. This design may miss by another amount.", "quench_ps": 13.8, "partly_crystallised": false, "strongest_bragg_peak_of_the_cations": 0.264, "barriers_ev": {"electrons": 0.687, "holes": 1.002}, "r2scan_gap_at_one_k_point_ev": 2.408, "largest_force_left_ev_angstrom": 0.1, "structure_from_learned_potential": {"lattice_angstrom": [[9.567, 5.524, 0.0], [-9.567, 5.524, 0.0], [0.0, 0.0, 47.053]], "sites_fractional": [["Ga", 0.0012, 0.5014, 0.5966], ["Ga", 0.1748, 0.8349, 0.5964], ["Ga", 0.9891, 0.9806, 0.5963], ["Ga", 0.1631, 0.3314, 0.5959], ["Ga", 0.3355, 0.6687, 0.5936], ["Ga", 0.3331, 0.1716, 0.5959], ["Ga", 0.5015, 0.502, 0.5969], ["Ga", 0.6678, 0.8365, 0.5973], ["Ga", 0.5012, 0.0099, 0.5963], ["Ga", 0.6703, 0.3432, 0.595], ["Ga", 0.8457, 0.6944, 0.5978], ["Ga", 0.8291, 0.1636, 0.5974], ["N", 0.1682, 0.6662, 0.5821], ["N", 0.3349, 0.006, 0.5826], ["N", 0.1583, 0.16, 0.5844], ["N", 0.333, 0.4984, 0.5822], ["N", 0.5013, 0.8408, 0.5831], ["N", 0.5002, 0.3378, 0.5819], ["N", 0.668, 0.6695, 0.5835], ["N", 0.8324, 0.9995, 0.5827], ["N", 0.6692, 0.174, 0.5825], ["N", 0.839, 0.5146, 0.5849], ["N", 0.0154, 0.8351, 0.5799], ["N", 0.9956, 0.3306, 0.5832], ["Ga", 0.1663, 0.667, 0.5409], ["Ga", 0.3331, 0.0003, 0.5412], ["Ga", 0.165, 0.1649, 0.5418], ["Ga", 0.3337, 0.4994, 0.5409], ["Ga", 0.5009, 0.835, 0.5413], ["Ga", 0.4999, 0.3341, 0.5409], ["Ga", 0.6669, 0.6668, 0.5417], ["Ga", 0.8332, 0.0001, 0.5414], ["Ga", 0.6673, 0.1674, 0.5412], ["Ga", 0.8348, 0.5032, 0.5421], ["Ga", 0.0019, 0.8332, 0.54], ["Ga", 0.9989, 0.3324, 0.5415], ["N", 0.0, 0.5, 0.5275], ["N", 0.1667, 0.8333, 0.5275], ["N", 0.0, 0.0, 0.5275], ["N", 0.1667, 0.3333, 0.5275], ["N", 0.3333, 0.6667, 0.5275], ["N", 0.3333, 0.1667, 0.5275], ["N", 0.5, 0.5, 0.5275], ["N", 0.6667, 0.8333, 0.5275], ["N", 0.5, 0.0, 0.5275], ["N", 0.6667, 0.3333, 0.5275], ["N", 0.8333, 0.6667, 0.5275], ["N", 0.8333, 0.1667, 0.5275], ["Ga", 0.0, 0.5, 0.4859], ["Ga", 0.1667, 0.8333, 0.4859], ["Ga", 0.0, 0.0, 0.4859], ["Ga", 0.1667, 0.3333, 0.4859], ["Ga", 0.3333, 0.6667, 0.4859], ["Ga", 0.3333, 0.1667, 0.4859], ["Ga", 0.5, 0.5, 0.4859], ["Ga", 0.6667, 0.8333, 0.4859], ["Ga", 0.5, 0.0, 0.4859], ["Ga", 0.6667, 0.3333, 0.4859], ["Ga", 0.8333, 0.6667, 0.4859], ["Ga", 0.8333, 0.1667, 0.4859], ["N", 0.1667, 0.6667, 0.4723], ["N", 0.3333, 1.0, 0.4723], ["N", 0.1667, 0.1667, 0.4723], ["N", 0.3333, 0.5, 0.4723], ["N", 0.5, 0.8333, 0.4723], ["N", 0.5, 0.3333, 0.4723], ["N", 0.6667, 0.6667, 0.4723], ["N", 0.8333, 1.0, 0.4723], ["N", 0.6667, 0.1667, 0.4723], ["N", 0.8333, 0.5, 0.4723], ["N", 0.0, 0.8333, 0.4723], ["N", 1.0, 0.3333, 0.4723], ["Ga", 0.1667, 0.6667, 0.4307], ["Ga", 0.3333, 1.0, 0.4307], ["Ga", 0.1667, 0.1667, 0.4307], ["Ga", 0.3333, 0.5, 0.4307], ["Ga", 0.5, 0.8333, 0.4307], ["Ga", 0.5, 0.3333, 0.4307], ["Ga", 0.6667, 0.6667, 0.4307], ["Ga", 0.8333, 1.0, 0.4307], ["Ga", 0.6667, 0.1667, 0.4307], ["Ga", 0.8333, 0.5, 0.4307], ["Ga", 0.0, 0.8333, 0.4307], ["Ga", 1.0, 0.3333, 0.4307], ["N", 0.0, 0.5, 0.4171], ["N", 0.1667, 0.8333, 0.4171], ["N", 0.0, 0.0, 0.4171], ["N", 0.1667, 0.3333, 0.4171], ["N", 0.3333, 0.6667, 0.4171], ["N", 0.3333, 0.1667, 0.4171], ["N", 0.5, 0.5, 0.4171], ["N", 0.6667, 0.8333, 0.4171], ["N", 0.5, 0.0, 0.4171], ["N", 0.6667, 0.3333, 0.4171], ["N", 0.8333, 0.6667, 0.4171], ["N", 0.8333, 0.1667, 0.4171], ["Ga", 0.0, 0.5, 0.3755], ["Ga", 0.1667, 0.8333, 0.3755], ["Ga", 0.0, 0.0, 0.3755], ["Ga", 0.1667, 0.3333, 0.3755], ["Ga", 0.3333, 0.6667, 0.3755], ["Ga", 0.3333, 0.1667, 0.3755], ["Ga", 0.5, 0.5, 0.3755], ["Ga", 0.6667, 0.8333, 0.3755], ["Ga", 0.5, 0.0, 0.3755], ["Ga", 0.6667, 0.3333, 0.3755], ["Ga", 0.8333, 0.6667, 0.3755], ["Ga", 0.8333, 0.1667, 0.3755], ["N", 0.1667, 0.6667, 0.3619], ["N", 0.3333, 1.0, 0.3619], ["N", 0.1667, 0.1667, 0.3619], ["N", 0.3333, 0.5, 0.3619], ["N", 0.5, 0.8333, 0.3619], ["N", 0.5, 0.3333, 0.3619], ["N", 0.6667, 0.6667, 0.3619], ["N", 0.8333, 1.0, 0.3619], ["N", 0.6667, 0.1667, 0.3619], ["N", 0.8333, 0.5, 0.3619], ["N", 0.0, 0.8333, 0.3619], ["N", 1.0, 0.3333, 0.3619], ["H", 0.3333, 1.0, 0.3402], ["H", 0.1667, 0.1667, 0.3402], ["H", 0.3333, 0.5, 0.3402], ["H", 0.5, 0.8333, 0.3402], ["H", 0.6667, 0.6667, 0.3402], ["H", 0.6667, 0.1667, 0.3402], ["H", 0.8333, 0.5, 0.3402], ["H", 0.0, 0.8333, 0.3402], ["H", 1.0, 0.3333, 0.3402], ["Ga", 0.9973, 0.4924, 0.9991], ["Ga", 0.1665, 0.8334, 0.0003], ["Ga", 0.9972, 0.9981, 0.0016], ["Ga", 0.163, 0.3298, 0.0009], ["Ga", 0.3286, 0.6629, 0.0001], ["Ga", 0.3301, 0.1656, 0.0018], ["Ga", 0.4913, 0.4925, 0.0025], ["Ga", 0.6593, 0.8246, 0.9981], ["Ga", 0.4965, 0.0007, 0.0001], ["Ga", 0.6626, 0.3362, 0.9984], ["Ga", 0.8351, 0.6634, 0.9999], ["Ga", 0.8288, 0.1617, 0.0005], ["N", 0.1616, 0.6633, 0.0127], ["N", 0.3309, 0.9991, 0.0146], ["N", 0.1633, 0.1637, 0.0147], ["N", 0.3261, 0.4966, 0.0152], ["N", 0.4975, 0.8329, 0.013], ["N", 0.4971, 0.3295, 0.015], ["N", 0.665, 0.6614, 0.0128], ["N", 0.8256, 0.9918, 0.0129], ["N", 0.6645, 0.1692, 0.0125], ["N", 0.8327, 0.4964, 0.013], ["N", 0.998, 0.831, 0.0142], ["N", 0.9956, 0.3271, 0.0146], ["Ga", 0.1659, 0.6661, 0.0546], ["Ga", 0.3331, 0.9999, 0.0555], ["Ga", 0.1665, 0.1667, 0.0557], ["Ga", 0.332, 0.4996, 0.0558], ["Ga", 0.5, 0.8335, 0.0546], ["Ga", 0.5003, 0.3327, 0.0558], ["Ga", 0.6671, 0.6665, 0.0548], ["Ga", 0.8319, 0.9987, 0.0548], ["Ga", 0.6665, 0.1676, 0.0545], ["Ga", 0.8334, 0.4991, 0.0546], ["Ga", 0.0001, 0.833, 0.0553], ["Ga", 0.9997, 0.3327, 0.0553], ["N", 0.0, 0.5, 0.0688], ["N", 0.1667, 0.8333, 0.0688], ["N", 0.0, 0.0, 0.0688], ["N", 0.1667, 0.3333, 0.0688], ["N", 0.3333, 0.6667, 0.0688], ["N", 0.3333, 0.1667, 0.0688], ["N", 0.5, 0.5, 0.0688], ["N", 0.6667, 0.8333, 0.0688], ["N", 0.5, 0.0, 0.0688], ["N", 0.6667, 0.3333, 0.0688], ["N", 0.8333, 0.6667, 0.0688], ["N", 0.8333, 0.1667, 0.0688], ["Ga", 0.0, 0.5, 0.1104], ["Ga", 0.1667, 0.8333, 0.1104], ["Ga", 0.0, 0.0, 0.1104], ["Ga", 0.1667, 0.3333, 0.1104], ["Ga", 0.3333, 0.6667, 0.1104], ["Ga", 0.3333, 0.1667, 0.1104], ["Ga", 0.5, 0.5, 0.1104], ["Ga", 0.6667, 0.8333, 0.1104], ["Ga", 0.5, 0.0, 0.1104], ["Ga", 0.6667, 0.3333, 0.1104], ["Ga", 0.8333, 0.6667, 0.1104], ["Ga", 0.8333, 0.1667, 0.1104], ["N", 0.1667, 0.6667, 0.124], ["N", 0.3333, 1.0, 0.124], ["N", 0.1667, 0.1667, 0.124], ["N", 0.3333, 0.5, 0.124], ["N", 0.5, 0.8333, 0.124], ["N", 0.5, 0.3333, 0.124], ["N", 0.6667, 0.6667, 0.124], ["N", 0.8333, 1.0, 0.124], ["N", 0.6667, 0.1667, 0.124], ["N", 0.8333, 0.5, 0.124], ["N", 0.0, 0.8333, 0.124], ["N", 1.0, 0.3333, 0.124], ["Ga", 0.1667, 0.6667, 0.1656], ["Ga", 0.3333, 1.0, 0.1656], ["Ga", 0.1667, 0.1667, 0.1656], ["Ga", 0.3333, 0.5, 0.1656], ["Ga", 0.5, 0.8333, 0.1656], ["Ga", 0.5, 0.3333, 0.1656], ["Ga", 0.6667, 0.6667, 0.1656], ["Ga", 0.8333, 1.0, 0.1656], ["Ga", 0.6667, 0.1667, 0.1656], ["Ga", 0.8333, 0.5, 0.1656], ["Ga", 0.0, 0.8333, 0.1656], ["Ga", 1.0, 0.3333, 0.1656], ["N", 0.0, 0.5, 0.1792], ["N", 0.1667, 0.8333, 0.1792], ["N", 0.0, 0.0, 0.1792], ["N", 0.1667, 0.3333, 0.1792], ["N", 0.3333, 0.6667, 0.1792], ["N", 0.3333, 0.1667, 0.1792], ["N", 0.5, 0.5, 0.1792], ["N", 0.6667, 0.8333, 0.1792], ["N", 0.5, 0.0, 0.1792], ["N", 0.6667, 0.3333, 0.1792], ["N", 0.8333, 0.6667, 0.1792], ["N", 0.8333, 0.1667, 0.1792], ["Ga", 0.0, 0.5, 0.2208], ["Ga", 0.1667, 0.8333, 0.2208], ["Ga", 0.0, 0.0, 0.2208], ["Ga", 0.1667, 0.3333, 0.2208], ["Ga", 0.3333, 0.6667, 0.2208], ["Ga", 0.3333, 0.1667, 0.2208], ["Ga", 0.5, 0.5, 0.2208], ["Ga", 0.6667, 0.8333, 0.2208], ["Ga", 0.5, 0.0, 0.2208], ["Ga", 0.6667, 0.3333, 0.2208], ["Ga", 0.8333, 0.6667, 0.2208], ["Ga", 0.8333, 0.1667, 0.2208], ["N", 0.1667, 0.6667, 0.2344], ["N", 0.3333, 1.0, 0.2344], ["N", 0.1667, 0.1667, 0.2344], ["N", 0.3333, 0.5, 0.2344], ["N", 0.5, 0.8333, 0.2344], ["N", 0.5, 0.3333, 0.2344], ["N", 0.6667, 0.6667, 0.2344], ["N", 0.8333, 1.0, 0.2344], ["N", 0.6667, 0.1667, 0.2344], ["N", 0.8333, 0.5, 0.2344], ["N", 0.0, 0.8333, 0.2344], ["N", 1.0, 0.3333, 0.2344], ["H", 0.3333, 1.0, 0.2561], ["H", 0.1667, 0.1667, 0.2561], ["H", 0.3333, 0.5, 0.2561], ["H", 0.5, 0.8333, 0.2561], ["H", 0.6667, 0.6667, 0.2561], ["H", 0.6667, 0.1667, 0.2561], ["H", 0.8333, 0.5, 0.2561], ["H", 0.0, 0.8333, 0.2561], ["H", 1.0, 0.3333, 0.2561], ["O", 0.439, 0.4643, 0.9648], ["Ti", 0.3567, 0.0355, 0.9383], ["O", 0.8721, 0.6966, 0.8406], ["O", 0.0132, 0.2504, 0.8534], ["O", 0.3309, 0.6532, 0.6337], ["O", 0.5629, 0.6139, 0.7821], ["O", 0.127, 0.5034, 0.8275], ["O", 0.6775, 0.7899, 0.8765], ["O", 0.3418, 0.6946, 0.7964], ["O", 0.0308, 0.183, 0.9126], ["O", 0.2641, 0.9701, 0.6885], ["O", 0.3304, 0.4246, 0.8657], ["Ti", 0.965, 0.292, 0.9426], ["Ti", 0.4885, 0.3487, 0.9391], ["Ti", 0.4027, 0.7932, 0.8323], ["O", 0.5861, 0.4915, 0.8655], ["O", 0.0066, 0.9942, 0.9619], ["O", 0.3305, 0.1826, 0.962], ["Ba", 0.6307, 0.9704, 0.9203], ["Ti", 0.32, 0.1491, 0.7064], ["O", 0.6923, 0.4282, 0.8223], ["Ti", 0.9519, 0.3478, 0.8321], ["O", 0.1228, 0.9387, 0.8098], ["Ti", 0.2931, 0.8463, 0.6676], ["O", 0.2412, 0.4249, 0.7832], ["O", 0.884, 0.7874, 0.9142], ["Ti", 0.2506, 0.0143, 0.8381], ["Ti", 0.2219, 0.794, 0.8895], ["Ba", 0.9334, 0.9485, 0.6781], ["O", 0.3155, 0.4921, 0.6764], ["Ti", 0.2676, 0.6214, 0.7204], ["O", 0.5884, 0.703, 0.6902], ["Ti", 0.8508, 0.9241, 0.7591], ["O", 0.173, 0.8958, 0.867], ["O", 0.9587, 0.3784, 0.7892], ["O", 0.7592, 0.2034, 0.8271], ["O", 0.5448, 0.1106, 0.7845], ["O", 0.8591, 0.3051, 0.9127], ["O", 0.8194, 0.6176, 0.7813], ["Ti", 0.4107, 0.5581, 0.802], ["O", 0.5888, 0.3725, 0.7611], ["O", 0.4905, 0.513, 0.6368], ["O", 0.8828, 0.0972, 0.7734], ["O", 0.4481, 0.6676, 0.9072], ["Ba", 0.2803, 0.8933, 0.7651], ["O", 0.678, 0.8534, 0.7423], ["O", 0.6582, 0.3524, 0.6339], ["O", 0.7869, 0.1155, 0.6351], ["O", 0.2023, 0.8294, 0.6354], ["O", 0.7278, 0.9943, 0.6912], ["Ti", 0.5891, 0.2145, 0.7521], ["Ti", 0.1345, 0.5617, 0.791], ["O", 0.3365, 0.6471, 0.9618], ["Ti", 0.7639, 0.5211, 0.8546], ["O", 0.7578, 0.2396, 0.741], ["O", 0.2993, 0.7323, 0.8639], ["Ti", 0.4676, 0.6269, 0.9441], ["Ti", 0.5681, 0.1054, 0.8236], ["O", 0.1799, 0.8675, 0.9615], ["O", 0.4402, 0.1112, 0.7299], ["O", 0.4074, 0.7939, 0.7274], ["Ti", 0.528, 0.6302, 0.8756], ["Ti", 0.586, 0.8422, 0.7102], ["O", 0.1887, 0.1842, 0.6826], ["Ti", 0.1834, 0.52, 0.6537], ["O", 0.8789, 0.6781, 0.9611], ["Ti", 0.5273, 0.2204, 0.6541], ["O", 0.8237, 0.1471, 0.961], ["Ti", 0.6414, 0.4966, 0.7894], ["Ti", 0.6459, 0.0383, 0.6608], ["O", 0.4748, 0.6607, 0.8371], ["Ti", 0.307, 0.325, 0.66], ["Ti", 0.7787, 0.614, 0.9263], ["O", 0.628, 0.174, 0.6784], ["O", 0.5898, 0.5427, 0.922], ["O", 0.5765, 0.9484, 0.8388], ["O", 0.4707, 0.86, 0.6737], ["O", 0.1773, 0.345, 0.6356], ["O", 0.1194, 0.449, 0.8964], ["O", 0.0764, 0.6854, 0.7961], ["O", 0.8659, 0.8587, 0.7946], ["O", 0.0699, 0.6612, 0.9081], ["Ti", 0.9516, 0.7561, 0.8053], ["O", 0.2983, 0.3128, 0.9157], ["O", 0.4734, 0.1986, 0.919], ["Ti", 0.1568, 0.3232, 0.8831], ["O", 0.1564, 0.604, 0.749], ["O", 0.6238, 0.7847, 0.9591], ["O", 0.9669, 0.9317, 0.734], ["O", 0.4403, 0.403, 0.8132], ["O", 0.9905, 0.4443, 0.9613], ["O", 0.1972, 0.6542, 0.6839], ["Ti", 0.1624, 0.1768, 0.936], ["Ti", 0.2308, 0.3503, 0.7474], ["O", 0.3545, 0.2118, 0.6346], ["O", 0.6234, 0.8125, 0.6355], ["O", 0.4655, 0.1766, 0.8426], ["O", 0.4506, 0.2907, 0.6839], ["O", 0.898, 0.8435, 0.626], ["O", 0.1706, 0.0122, 0.921], ["O", 0.2355, 0.1693, 0.8501], ["O", 0.3584, 0.9329, 0.8207], ["O", 0.494, 0.0444, 0.6354], ["O", 0.4834, 0.0233, 0.9616], ["Ba", 0.8328, 0.9752, 0.839], ["O", 0.1245, 0.2871, 0.9625], ["Ti", 0.4123, 0.3265, 0.8479], ["Ti", 0.4981, 0.6639, 0.6556], ["Ti", 0.956, 0.4737, 0.8959], ["O", 0.3659, 0.9147, 0.9116], ["O", 0.0582, 0.3085, 0.7347], ["O", 0.6378, 0.3817, 0.961], ["O", 0.9019, 0.4496, 0.8575], ["Ti", 0.0288, 0.8675, 0.9418], ["O", 0.3422, 0.5118, 0.7305], ["Ti", 0.9103, 0.257, 0.7586], ["O", 0.2687, 0.2108, 0.7382], ["O", 0.8005, 0.5125, 0.8977], ["O", 0.0328, 0.4914, 0.6347]]}, "structure_after_r2scan": {"lattice_angstrom": [[9.567, 5.524, 0.0], [-9.567, 5.524, 0.0], [0.0, 0.0, 47.053]], "sites_fractional": [["Ga", 0.0019, 0.5008, 0.5966], ["Ga", 0.1764, 0.8346, 0.597], ["Ga", 0.9901, 0.9803, 0.5964], ["Ga", 0.1648, 0.3311, 0.5965], ["Ga", 0.3357, 0.6677, 0.5939], ["Ga", 0.3341, 0.1712, 0.5963], ["Ga", 0.5021, 0.5012, 0.5968], ["Ga", 0.6682, 0.8355, 0.5968], ["Ga", 0.503, 0.0106, 0.5959], ["Ga", 0.6715, 0.343, 0.5949], ["Ga", 0.8465, 0.6931, 0.5977], ["Ga", 0.8305, 0.1634, 0.5971], ["N", 0.169, 0.6662, 0.5823], ["N", 0.3355, 0.0057, 0.5828], ["N", 0.1595, 0.1599, 0.5846], ["N", 0.3337, 0.498, 0.5823], ["N", 0.5012, 0.8401, 0.583], ["N", 0.5009, 0.337, 0.582], ["N", 0.6687, 0.6686, 0.5833], ["N", 0.8333, 0.9989, 0.5825], ["N", 0.6712, 0.1746, 0.5822], ["N", 0.8402, 0.5141, 0.5846], ["N", 0.0166, 0.8348, 0.58], ["N", 0.9978, 0.3306, 0.5833], ["Ga", 0.1664, 0.6671, 0.5411], ["Ga", 0.3329, 0.0003, 0.5414], ["Ga", 0.1651, 0.165, 0.542], ["Ga", 0.3335, 0.4993, 0.5411], ["Ga", 0.5007, 0.8349, 0.5413], ["Ga", 0.4999, 0.334, 0.541], ["Ga", 0.667, 0.6666, 0.5416], ["Ga", 0.8334, 0.0, 0.5413], ["Ga", 0.6674, 0.1675, 0.5411], ["Ga", 0.8351, 0.5033, 0.5421], ["Ga", 0.0022, 0.8332, 0.5401], ["Ga", 0.9994, 0.3325, 0.5416], ["N", 0.0, 0.5, 0.5275], ["N", 0.1667, 0.8333, 0.5275], ["N", 0.0, 0.0, 0.5275], ["N", 0.1667, 0.3333, 0.5275], ["N", 0.3333, 0.6667, 0.5275], ["N", 0.3333, 0.1667, 0.5275], ["N", 0.5, 0.5, 0.5275], ["N", 0.6667, 0.8333, 0.5275], ["N", 0.5, 0.0, 0.5275], ["N", 0.6667, 0.3333, 0.5275], ["N", 0.8333, 0.6667, 0.5275], ["N", 0.8333, 0.1667, 0.5275], ["Ga", 0.0, 0.5, 0.4859], ["Ga", 0.1667, 0.8333, 0.4859], ["Ga", 0.0, 0.0, 0.4859], ["Ga", 0.1667, 0.3333, 0.4859], ["Ga", 0.3333, 0.6667, 0.4859], ["Ga", 0.3333, 0.1667, 0.4859], ["Ga", 0.5, 0.5, 0.4859], ["Ga", 0.6667, 0.8333, 0.4859], ["Ga", 0.5, 0.0, 0.4859], ["Ga", 0.6667, 0.3333, 0.4859], ["Ga", 0.8333, 0.6667, 0.4859], ["Ga", 0.8333, 0.1667, 0.4859], ["N", 0.1667, 0.6667, 0.4723], ["N", 0.3333, 1.0, 0.4723], ["N", 0.1667, 0.1667, 0.4723], ["N", 0.3333, 0.5, 0.4723], ["N", 0.5, 0.8333, 0.4723], ["N", 0.5, 0.3333, 0.4723], ["N", 0.6667, 0.6667, 0.4723], ["N", 0.8333, 1.0, 0.4723], ["N", 0.6667, 0.1667, 0.4723], ["N", 0.8333, 0.5, 0.4723], ["N", 0.0, 0.8333, 0.4723], ["N", 1.0, 0.3333, 0.4723], ["Ga", 0.1667, 0.6667, 0.4307], ["Ga", 0.3333, 1.0, 0.4307], ["Ga", 0.1667, 0.1667, 0.4307], ["Ga", 0.3333, 0.5, 0.4307], ["Ga", 0.5, 0.8333, 0.4307], ["Ga", 0.5, 0.3333, 0.4307], ["Ga", 0.6667, 0.6667, 0.4307], ["Ga", 0.8333, 1.0, 0.4307], ["Ga", 0.6667, 0.1667, 0.4307], ["Ga", 0.8333, 0.5, 0.4307], ["Ga", 0.0, 0.8333, 0.4307], ["Ga", 1.0, 0.3333, 0.4307], ["N", 0.0, 0.5, 0.4171], ["N", 0.1667, 0.8333, 0.4171], ["N", 0.0, 0.0, 0.4171], ["N", 0.1667, 0.3333, 0.4171], ["N", 0.3333, 0.6667, 0.4171], ["N", 0.3333, 0.1667, 0.4171], ["N", 0.5, 0.5, 0.4171], ["N", 0.6667, 0.8333, 0.4171], ["N", 0.5, 0.0, 0.4171], ["N", 0.6667, 0.3333, 0.4171], ["N", 0.8333, 0.6667, 0.4171], ["N", 0.8333, 0.1667, 0.4171], ["Ga", 0.0, 0.5, 0.3755], ["Ga", 0.1667, 0.8333, 0.3755], ["Ga", 0.0, 0.0, 0.3755], ["Ga", 0.1667, 0.3333, 0.3755], ["Ga", 0.3333, 0.6667, 0.3755], ["Ga", 0.3333, 0.1667, 0.3755], ["Ga", 0.5, 0.5, 0.3755], ["Ga", 0.6667, 0.8333, 0.3755], ["Ga", 0.5, 0.0, 0.3755], ["Ga", 0.6667, 0.3333, 0.3755], ["Ga", 0.8333, 0.6667, 0.3755], ["Ga", 0.8333, 0.1667, 0.3755], ["N", 0.1667, 0.6667, 0.3619], ["N", 0.3333, 1.0, 0.3619], ["N", 0.1667, 0.1667, 0.3619], ["N", 0.3333, 0.5, 0.3619], ["N", 0.5, 0.8333, 0.3619], ["N", 0.5, 0.3333, 0.3619], ["N", 0.6667, 0.6667, 0.3619], ["N", 0.8333, 1.0, 0.3619], ["N", 0.6667, 0.1667, 0.3619], ["N", 0.8333, 0.5, 0.3619], ["N", 0.0, 0.8333, 0.3619], ["N", 1.0, 0.3333, 0.3619], ["H", 0.3333, 1.0, 0.3402], ["H", 0.1667, 0.1667, 0.3402], ["H", 0.3333, 0.5, 0.3402], ["H", 0.5, 0.8333, 0.3402], ["H", 0.6667, 0.6667, 0.3402], ["H", 0.6667, 0.1667, 0.3402], ["H", 0.8333, 0.5, 0.3402], ["H", 0.0, 0.8333, 0.3402], ["H", 1.0, 0.3333, 0.3402], ["Ga", 0.9989, 0.4939, 0.9988], ["Ga", 0.1685, 0.8344, 0.0002], ["Ga", 0.9988, 0.9988, 0.0012], ["Ga", 0.1642, 0.3301, 0.0011], ["Ga", 0.3311, 0.6646, 0.9996], ["Ga", 0.3325, 0.1669, 0.0015], ["Ga", 0.4939, 0.4945, 0.0022], ["Ga", 0.6614, 0.8266, 0.9982], ["Ga", 0.4982, 0.0018, 1.0], ["Ga", 0.6647, 0.3381, 0.9982], ["Ga", 0.837, 0.6648, 0.9998], ["Ga", 0.8297, 0.1627, 0.0007], ["N", 0.1639, 0.6644, 0.0124], ["N", 0.3326, 0.0003, 0.0144], ["N", 0.1651, 0.1643, 0.0145], ["N", 0.3282, 0.4979, 0.0147], ["N", 0.4992, 0.8341, 0.0129], ["N", 0.4991, 0.3315, 0.0147], ["N", 0.6671, 0.6631, 0.0127], ["N", 0.8281, 0.9935, 0.0129], ["N", 0.6659, 0.1706, 0.0126], ["N", 0.8345, 0.4978, 0.0129], ["N", 0.0004, 0.8325, 0.014], ["N", 0.997, 0.3285, 0.0144], ["Ga", 0.1661, 0.6661, 0.0545], ["Ga", 0.3333, 1.0, 0.0554], ["Ga", 0.1667, 0.1666, 0.0556], ["Ga", 0.3322, 0.4998, 0.0556], ["Ga", 0.5001, 0.8336, 0.0546], ["Ga", 0.5004, 0.333, 0.0556], ["Ga", 0.6674, 0.6668, 0.0547], ["Ga", 0.8322, 0.9988, 0.0548], ["Ga", 0.6665, 0.1679, 0.0546], ["Ga", 0.8335, 0.4993, 0.0546], ["Ga", 0.0002, 0.8331, 0.0552], ["Ga", 0.9998, 0.333, 0.0553], ["N", 0.0, 0.5, 0.0688], ["N", 0.1667, 0.8333, 0.0688], ["N", 0.0, 0.0, 0.0688], ["N", 0.1667, 0.3333, 0.0688], ["N", 0.3333, 0.6667, 0.0688], ["N", 0.3333, 0.1667, 0.0688], ["N", 0.5, 0.5, 0.0688], ["N", 0.6667, 0.8333, 0.0688], ["N", 0.5, 0.0, 0.0688], ["N", 0.6667, 0.3333, 0.0688], ["N", 0.8333, 0.6667, 0.0688], ["N", 0.8333, 0.1667, 0.0688], ["Ga", 0.0, 0.5, 0.1104], ["Ga", 0.1667, 0.8333, 0.1104], ["Ga", 0.0, 0.0, 0.1104], ["Ga", 0.1667, 0.3333, 0.1104], ["Ga", 0.3333, 0.6667, 0.1104], ["Ga", 0.3333, 0.1667, 0.1104], ["Ga", 0.5, 0.5, 0.1104], ["Ga", 0.6667, 0.8333, 0.1104], ["Ga", 0.5, 0.0, 0.1104], ["Ga", 0.6667, 0.3333, 0.1104], ["Ga", 0.8333, 0.6667, 0.1104], ["Ga", 0.8333, 0.1667, 0.1104], ["N", 0.1667, 0.6667, 0.124], ["N", 0.3333, 1.0, 0.124], ["N", 0.1667, 0.1667, 0.124], ["N", 0.3333, 0.5, 0.124], ["N", 0.5, 0.8333, 0.124], ["N", 0.5, 0.3333, 0.124], ["N", 0.6667, 0.6667, 0.124], ["N", 0.8333, 1.0, 0.124], ["N", 0.6667, 0.1667, 0.124], ["N", 0.8333, 0.5, 0.124], ["N", 0.0, 0.8333, 0.124], ["N", 1.0, 0.3333, 0.124], ["Ga", 0.1667, 0.6667, 0.1656], ["Ga", 0.3333, 1.0, 0.1656], ["Ga", 0.1667, 0.1667, 0.1656], ["Ga", 0.3333, 0.5, 0.1656], ["Ga", 0.5, 0.8333, 0.1656], ["Ga", 0.5, 0.3333, 0.1656], ["Ga", 0.6667, 0.6667, 0.1656], ["Ga", 0.8333, 1.0, 0.1656], ["Ga", 0.6667, 0.1667, 0.1656], ["Ga", 0.8333, 0.5, 0.1656], ["Ga", 0.0, 0.8333, 0.1656], ["Ga", 1.0, 0.3333, 0.1656], ["N", 0.0, 0.5, 0.1792], ["N", 0.1667, 0.8333, 0.1792], ["N", 0.0, 0.0, 0.1792], ["N", 0.1667, 0.3333, 0.1792], ["N", 0.3333, 0.6667, 0.1792], ["N", 0.3333, 0.1667, 0.1792], ["N", 0.5, 0.5, 0.1792], ["N", 0.6667, 0.8333, 0.1792], ["N", 0.5, 0.0, 0.1792], ["N", 0.6667, 0.3333, 0.1792], ["N", 0.8333, 0.6667, 0.1792], ["N", 0.8333, 0.1667, 0.1792], ["Ga", 0.0, 0.5, 0.2208], ["Ga", 0.1667, 0.8333, 0.2208], ["Ga", 0.0, 0.0, 0.2208], ["Ga", 0.1667, 0.3333, 0.2208], ["Ga", 0.3333, 0.6667, 0.2208], ["Ga", 0.3333, 0.1667, 0.2208], ["Ga", 0.5, 0.5, 0.2208], ["Ga", 0.6667, 0.8333, 0.2208], ["Ga", 0.5, 0.0, 0.2208], ["Ga", 0.6667, 0.3333, 0.2208], ["Ga", 0.8333, 0.6667, 0.2208], ["Ga", 0.8333, 0.1667, 0.2208], ["N", 0.1667, 0.6667, 0.2344], ["N", 0.3333, 1.0, 0.2344], ["N", 0.1667, 0.1667, 0.2344], ["N", 0.3333, 0.5, 0.2344], ["N", 0.5, 0.8333, 0.2344], ["N", 0.5, 0.3333, 0.2344], ["N", 0.6667, 0.6667, 0.2344], ["N", 0.8333, 1.0, 0.2344], ["N", 0.6667, 0.1667, 0.2344], ["N", 0.8333, 0.5, 0.2344], ["N", 0.0, 0.8333, 0.2344], ["N", 1.0, 0.3333, 0.2344], ["H", 0.3333, 1.0, 0.2561], ["H", 0.1667, 0.1667, 0.2561], ["H", 0.3333, 0.5, 0.2561], ["H", 0.5, 0.8333, 0.2561], ["H", 0.6667, 0.6667, 0.2561], ["H", 0.6667, 0.1667, 0.2561], ["H", 0.8333, 0.5, 0.2561], ["H", 0.0, 0.8333, 0.2561], ["H", 1.0, 0.3333, 0.2561], ["O", 0.4529, 0.4728, 0.964], ["Ti", 0.3621, 0.0357, 0.938], ["O", 0.9027, 0.6987, 0.8393], ["O", 0.0438, 0.2508, 0.8537], ["O", 0.3296, 0.6472, 0.6338], ["O", 0.5974, 0.6188, 0.783], ["O", 0.1538, 0.504, 0.8277], ["O", 0.6973, 0.7836, 0.8766], ["O", 0.3696, 0.6899, 0.7957], ["O", 0.0423, 0.184, 0.9122], ["O", 0.2687, 0.9603, 0.6912], ["O", 0.3551, 0.4125, 0.8661], ["Ti", 0.9721, 0.2948, 0.9435], ["Ti", 0.4948, 0.3498, 0.9383], ["Ti", 0.4323, 0.7909, 0.8313], ["O", 0.6151, 0.4916, 0.8636], ["O", 0.0116, 0.9954, 0.9615], ["O", 0.3372, 0.184, 0.9619], ["Ba", 0.6439, 0.9788, 0.9204], ["Ti", 0.3351, 0.1421, 0.7076], ["O", 0.7283, 0.4325, 0.8203], ["Ti", 0.9812, 0.3471, 0.8326], ["O", 0.1557, 0.9324, 0.8058], ["Ti", 0.2923, 0.8354, 0.6689], ["O", 0.2695, 0.4201, 0.7847], ["O", 0.8986, 0.7813, 0.9132], ["Ti", 0.2814, 0.0116, 0.8344], ["Ti", 0.2443, 0.7987, 0.8874], ["Ba", 0.9417, 0.944, 0.6785], ["O", 0.3103, 0.4877, 0.6786], ["Ti", 0.2849, 0.5974, 0.7181], ["O", 0.5914, 0.6971, 0.689], ["Ti", 0.8602, 0.9135, 0.7594], ["O", 0.1977, 0.9002, 0.8642], ["O", 0.987, 0.3689, 0.7897], ["O", 0.7885, 0.2026, 0.8286], ["O", 0.5841, 0.1176, 0.7832], ["O", 0.8786, 0.3039, 0.9116], ["O", 0.8504, 0.623, 0.7785], ["Ti", 0.4407, 0.5555, 0.8024], ["O", 0.6148, 0.3752, 0.7595], ["O", 0.4891, 0.511, 0.6367], ["O", 0.8845, 0.0853, 0.7724], ["O", 0.4642, 0.6685, 0.9068], ["Ba", 0.3139, 0.8839, 0.7631], ["O", 0.6886, 0.8426, 0.7414], ["O", 0.6631, 0.3593, 0.6336], ["O", 0.7901, 0.117, 0.6348], ["O", 0.2083, 0.8302, 0.6361], ["O", 0.7329, 0.9917, 0.6903], ["Ti", 0.6186, 0.2189, 0.7505], ["Ti", 0.1613, 0.5543, 0.7904], ["O", 0.343, 0.6523, 0.9611], ["Ti", 0.7921, 0.5227, 0.8531], ["O", 0.7896, 0.2515, 0.739], ["O", 0.3308, 0.7402, 0.8634], ["Ti", 0.4757, 0.6331, 0.9441], ["Ti", 0.5994, 0.1039, 0.8223], ["O", 0.1853, 0.8672, 0.9612], ["O", 0.4673, 0.1123, 0.7288], ["O", 0.417, 0.7755, 0.7251], ["Ti", 0.5507, 0.6234, 0.8769], ["Ti", 0.5983, 0.8373, 0.7098], ["O", 0.1953, 0.1779, 0.6839], ["Ti", 0.1803, 0.5128, 0.6536], ["O", 0.8838, 0.6801, 0.9611], ["Ti", 0.5342, 0.2239, 0.6536], ["O", 0.8279, 0.15, 0.9612], ["Ti", 0.6741, 0.5001, 0.788], ["Ti", 0.6498, 0.0409, 0.6607], ["O", 0.4951, 0.653, 0.8376], ["Ti", 0.3083, 0.3184, 0.6618], ["Ti", 0.7887, 0.6081, 0.9258], ["O", 0.6355, 0.1781, 0.6781], ["O", 0.6006, 0.5399, 0.9193], ["O", 0.6078, 0.9443, 0.8365], ["O", 0.4737, 0.8619, 0.6723], ["O", 0.1792, 0.3417, 0.6364], ["O", 0.1447, 0.4569, 0.8965], ["O", 0.102, 0.6773, 0.7941], ["O", 0.8953, 0.8613, 0.795], ["O", 0.0927, 0.6663, 0.906], ["Ti", 0.981, 0.7554, 0.8035], ["O", 0.3073, 0.3152, 0.9168], ["O", 0.4789, 0.2, 0.9186], ["Ti", 0.1811, 0.3289, 0.8844], ["O", 0.1794, 0.5802, 0.7479], ["O", 0.6314, 0.7907, 0.959], ["O", 0.9756, 0.9283, 0.7337], ["O", 0.4744, 0.4027, 0.8122], ["O", 0.9945, 0.4489, 0.9609], ["O", 0.2002, 0.6464, 0.684], ["Ti", 0.1664, 0.1753, 0.9364], ["Ti", 0.2549, 0.3414, 0.7491], ["O", 0.3558, 0.2099, 0.6351], ["O", 0.6237, 0.8094, 0.6348], ["O", 0.4975, 0.1747, 0.8416], ["O", 0.4561, 0.2884, 0.6842], ["O", 0.8997, 0.8432, 0.6261], ["O", 0.1777, 0.0143, 0.9208], ["O", 0.2646, 0.1662, 0.8436], ["O", 0.3925, 0.9331, 0.8182], ["O", 0.5044, 0.0546, 0.6344], ["O", 0.4888, 0.0248, 0.9615], ["Ba", 0.8633, 0.9732, 0.8404], ["O", 0.1297, 0.2888, 0.9626], ["Ti", 0.4393, 0.3209, 0.8464], ["Ti", 0.4993, 0.6627, 0.6547], ["Ti", 0.9785, 0.4777, 0.8956], ["O", 0.3792, 0.9211, 0.9111], ["O", 0.0824, 0.2961, 0.7357], ["O", 0.6448, 0.3837, 0.9604], ["O", 0.9292, 0.4529, 0.8574], ["Ti", 0.0359, 0.8675, 0.9415], ["O", 0.3686, 0.4965, 0.7309], ["Ti", 0.9317, 0.2519, 0.7582], ["O", 0.2863, 0.1968, 0.7401], ["O", 0.8209, 0.5112, 0.898], ["O", 0.0325, 0.4908, 0.6348]]}, "definitions": "The barrier for holes is the channel's valence edge less the insulator's, and that for electrons is the insulator's conduction edge less the channel's. By our own rule, the glass's valence edge passes over one filled level for every 20 anions, which in oxides usually puts it 0.2 to 0.7 eV under the highest, and with nitrogen can put it further. Its conduction edge passes over up to as many empty levels that are spread over fewer than ten atoms.", "run_times": ["r²SCAN and HSE06 on the channel's crystal (4 atoms): 11 s on 16 vCPUs (Intel Xeon).", "melt, quench and vibrations of the glass with PET-MAD, 6 runs (104 atoms): 727 to 1,885 s each on 4 vCPUs (AMD EPYC, Intel Xeon).", "r²SCAN relaxation of the glass in the DFT code, 6 runs (104 atoms): 134 to 564 s each on 16 vCPUs (AMD EPYC, Intel Xeon).", "levels of the glass in the DFT code, once with HSE06 and twice with dielectric-dependent PBE0, 6 runs (104 atoms): 383 to 716 s each on 16 vCPUs (AMD EPYC, Intel Xeon).", "melt and quench of the insulator on the channel with PET-MAD, 10 runs (287 atoms): 811 to 1,988 s each on 16 vCPUs (AMD EPYC, Intel Xeon).", "r²SCAN relaxation of the stack in the DFT code, 10 runs (377 atoms): 428 to 2,160 s each on 16 vCPUs (AMD EPYC, Intel Xeon)."]}